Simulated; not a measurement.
{"formula": "RbSb", "space_group": "P2_12_12_1", "property": "relaxed structure and ground state", "method": {"name": "r²SCANh", "program": "dft", "in_general": "The crystal is relaxed with density functional theory in a plane-wave PAW code, using r²SCANh, a hybrid of r²SCAN with a tenth of exact exchange, with spin. DFT starts from a learned potential's guess (PET-MAD or PET-OMat) where that lies near the starting structure, and from the starting structure too where the guess goes far. A few collinear magnetic orders are tried wherever a moment survives, and the relaxation keeps the starting symmetry unless such an order lowers it. All this is at 0 K, for perfectly ordered crystals, without zero-point energy, spin–orbit coupling, a Hubbard U or long-range dispersion forces. Here r²SCAN relaxes each crystal first and searches its magnetic orders. r²SCANh then relaxes it again on a coarser k-mesh, and its energy is corrected to the usual mesh by the change that r²SCAN shows between the two. That leaves an error of about 2 meV per atom in an insulator, and up to 20 in a metal. Where both functionals give a crystal no moments and a gap of over 0.15 eV, and r²SCAN shows that the coarser mesh displaces its structure, that is corrected in the same way."}, "structure": {"cell": {"a": 7.229, "b": 7.411, "c": 12.898}, "sites": [["Rb", "4a", 0.0939, 0.1014, 0.4182], ["Rb", "4a", 0.1722, 0.343, 0.7868], ["Sb", "4a", 0.0908, 0.5559, 0.5333], ["Sb", "4a", 0.1735, 0.173, 0.1186]], "relaxed_in": "r²SCANh", "starting_structure": "a measured one from the Crystallography Open Database", "before_relaxation": {"space_group": "P2_12_12_1", "cell": {"a": 7.197, "b": 7.315, "c": 12.815}, "sites": [["Rb", "4a", 0.0926, 0.1028, 0.4169], ["Rb", "4a", 0.1744, 0.3443, 0.7866], ["Sb", "4a", 0.0897, 0.5551, 0.5341], ["Sb", "4a", 0.174, 0.1701, 0.1194]]}}, "values": {"volume_Å3_per_atom": 43.19, "density_g_per_cm3": 3.98, "formation_energy_eV_per_atom": -0.591, "band_gap_eV": 1.24, "least_direct_gap_eV": 1.24, "magnetic_order": "none"}, "measured": ["Measured at an unlisted temperature: a = 7.197 Å, b = 7.315 Å and c = 12.815 Å (Zeitschrift für Naturforschung B 34, 1678, 1979; COD 7221396). The relaxed volume is 2.4% larger. In the measured cell, the relaxed fractional coordinates put every atom within 0.03 Å of its measured place."], "notes_on_the_results": {"notes": ["Relaxed RbSb: space group P2_12_12_1, 16 atoms in the primitive cell, 43.19 Å³ per atom, 3.98 g/cm³", "Neighbours: Rb1 has 7 Sb at 3.68 to 4.31 Å and 6 Rb (2 at 4.06 to 4.07 and 4 at 4.67 to 4.76 Å) [1 more Sb at 4.68 Å]. Rb2 has 8 Sb (5 at 3.68 to 3.83 and 3 at 4.34 to 4.54 Å) and 6 Rb (2 at 4.06 to 4.07 and 4 at 4.56 to 4.76 Å). Sb1 has 2 Sb at 2.86 and 2.87 Å (117° apart) and 6 Rb at 3.68 to 3.87 Å [1 more Rb at 4.31 Å]. Sb2 has 2 Sb at 2.86 and 2.87 Å (110° apart) and 8 Rb at 3.69 to 4.54 Å [1 more Rb at 4.68 Å].", "Formation energy: −0.591 eV per atom, from bcc Rb (space group Im-3m) and rhombohedral Sb (space group R-3m).", "Magnetism: no moments.", "r²SCAN had relaxed the crystal to 43.42 Å³ per atom.", "Band gap (r²SCANh): 1.24 eV, direct, at Γ. On this structure r²SCAN's gap is 0.84 eV, and direct."]}, "run_times": {"this_calculation": ["r²SCAN single point, 3 runs (16 atoms): from 28 s (18 k-points) to 55 s (64 k-points) on 4 vCPUs (Intel Xeon), summing to 2.2 min.", "r²SCAN relaxation, 2 runs (16 atoms): 11 s (75 k-points, 2 steps) and 15 s (36 k-points, 6 steps) on 16 vCPUs (AMD EPYC).", "r²SCANh relaxation (16 atoms, 18 k-points, 5 steps): 46 s on 32 vCPUs (AMD EPYC).", "r²SCAN single point with band energies (16 atoms, 36 k-points, bands at 72 k-points): 22 s on 16 vCPUs (AMD EPYC).", "r²SCAN single point with band energies (16 atoms, 36 k-points, bands at 4 k-points): 40 s on 4 vCPUs (Intel Xeon).", "r²SCANh single point (16 atoms, 24 k-points): 19 s on 32 vCPUs (AMD EPYC).", "Together these used 59 vCPU-minutes."]}}